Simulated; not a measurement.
{"formula": "K3Sc2TiTe6", "space_group": "C2/m", "property": "band gap", "method": {"name": "HSE06, without phonons or spin–orbit coupling, but for the values that name the coupling", "program": "dft", "known_error": "In our tests on 44 magnetic insulators of 3d metals, HSE06 missed the measured gap, mostly an edge of absorption, by 0.7 eV on average, and was usually too wide."}, "notes": ["Whether the gap is direct is judged in the zone of the magnetic cell, which is twice as large as the crystal's primitive cell and folds its bands.", "HSE06 can hold up moments and open a false gap in a compound that is really a metal, as many with one d electron or a mixed valence are.", "That is with the moments along c, and is only an estimate, since a magnet's band edges may be other states in the two methods.", "The remaining notes are on the crystal's structure and ground state.", "r²SCAN+rVV10 can choose the wrong magnetic order, or give one to a crystal that really has none."], "caution": "The crystal's structure or ground state is in some doubt; see the notes after the results.", "structure": {"cell": {"a": 7.338, "b": 12.73, "c": 8.424, "beta": 106.86}, "sites": [["K", "2a", 0, 0, 0], ["K", "4g", 0, 0.3313, 0], ["Sc", "4h", 0, 0.167, 0.5], ["Ti", "2d", 0, 0.5, 0.5], ["Te", "4i", 0.2396, 0, 0.6982], ["Te", "8j", 0.2299, 0.3366, 0.6984]], "relaxed_in": "r²SCAN+rVV10", "starting_structure": "a calculated one from the Alexandria database"}, "values": {"band_gap_eV": 1.37, "gap_type": "indirect", "least_direct_gap_eV": 1.59, "band_gap_with_spin_orbit_eV": 1.28}, "ground_state": {"method": "r²SCAN+rVV10", "program": "dft", "energy_above_hull_meV_per_atom": 9, "band_gap_eV": 0.59, "band_gap_with_spin_orbit_eV": 0.5, "magnetic_order": "antiferromagnetic", "kind_of_order_is_decided_in_this_method": false}, "notes_on_the_results": {"notes": ["The gap with spin–orbit coupling is HSE06's, less the 0.09 eV that the coupling takes from the gap in r²SCAN+rVV10 on this structure.", "The remaining notes are on the crystal's structure and ground state.", "In its magnetic order, a distortion shifts atoms by up to 0.02 Å, which is averaged out in the structure that is given."]}, "run_times": {"this_property": ["HSE06 single point with band energies (24 atoms, 12 k-points, bands at 7 k-points, spin-polarised): 3.2 min on 32 vCPUs (Intel Xeon)."]}}